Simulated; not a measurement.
{"material": "Ag(111) on IrO₂(101) (rutile structure)", "family": "metal films on metallic oxides", "design": {"metal": "Ag(111)", "substrate": "IrO2(101)"}, "interface": "Ag(111) on IrO₂(101) (rutile structure)", "metal_structure": "fcc", "model": "A clean film on a clean face, at 0 K. It is strained to a common cell with at least six of its atoms to a layer, and never to a smaller one or a multiple of that, even where the two lattices match, so it usually meets the face at many different sites. The work of adhesion is the work to part them, or twice the metal's surface energy if that is less. The contact angle follows from it by the Young–Dupré equation.", "method": "r²SCAN+rVV10 with PAW at 450 eV, in the DFT code. The learned potential PET-MAD searched for the face's reconstruction and the film's placing, and DFT relaxed the lowest that it found, with the ceramic's lower half held and the film's outer layers rigid. There is no dipole correction. Each material's crystal and surface energy, and an insulator's band edges, were calculated once beforehand, and aren't among this design's timed runs.", "check_against_measurements": {"summary": "No measurement of wetting was found for these crystals, so the values are unchecked. On insulating oxides and halides, the same method's changes were 0.73 J/m² off, against 0.84 for predicting none.", "properties": {}}, "known_limit": "There is no Hubbard U, and no spin unless the metal is a magnet, so the oxide's metal ions at the cut face may be poorly described.", "work_of_adhesion_J_per_m2": 1.51, "work_to_part_J_per_m2": 1.51, "work_to_part_before_sides_relax_J_per_m2": 1.78, "work_to_part_by_PET_MAD_J_per_m2": 1.02, "given_back_as_sides_relax_J_per_m2": {"film": 0.08, "ceramic": 0.2}, "contact_angle_degrees": 77, "metal_surface_energy_J_per_m2": 1.24, "ceramic_surface_energy_mean_of_both_faces_J_per_m2": 2.29, "first_layer_above_highest_ceramic_atom_angstrom": 1.85, "first_layer_to_nearest_ceramic_atom": {"Ag–O": {"least_angstrom": 2.17, "mean_angstrom": 2.4, "film_atoms": 13, "film_atoms_near_the_least": 11, "near_means_within_angstrom": 0.35}, "Ag–Ir": {"least_angstrom": 2.77, "mean_angstrom": 3.01, "film_atoms": 13, "film_atoms_near_the_least": 10, "near_means_within_angstrom": 0.35}}, "in_the_top_angstrom_of_a_cell_of_the_bare_face": "2 O and 2 Ir", "area_angstrom2": 98.0, "film_principal_strains": [0.0541, -0.0058], "angle_as_laid_between_film_shortest_in_plane_bond_and_face_shortest_repeat_degrees": 17.0, "k_mesh": [3, 3, 1], "crystals": ["IrO₂ is indexed in P42/mnm, with a = 4.473 Å, c = 3.159 Å, as DFT relaxed it. It started from the Crystallography Open Database's entry 2101854, which PET-MAD relaxed first."], "structure_relaxed_by_PET_MAD": {"cell_angstrom": [[-5.476, 8.946, 0.0], [-5.476, -8.946, 0.0], [0.0, 0.0, 29.197]], "elements": ["O", "O", "O", "O", "O", "O", "O", "O", "Ir", "Ir", "Ir", "Ir", "Ir", "Ir", "Ir", "Ir", "O", "O", "O", "O", "O", "O", "O", "O", "O", "O", "O", "O", "O", "O", "O", "O", "Ir", "Ir", "Ir", "Ir", "Ir", "Ir", "Ir", "Ir", "O", "O", "O", "O", "O", "O", "O", "O", "O", "O", "O", "O", "O", "O", "O", "O", "Ir", "Ir", "Ir", "Ir", "Ir", "Ir", "Ir", "Ir", "O", "O", "O", "O", "O", "O", "O", "O", "O", "O", "O", "O", "O", "O", "O", "O", "Ir", "Ir", "Ir", "Ir", "Ir", "Ir", "Ir", "Ir", "O", "O", "O", "O", "O", "O", "O", "O", "Ag", "Ag", "Ag", "Ag", "Ag", "Ag", "Ag", "Ag", "Ag", "Ag", "Ag", "Ag", "Ag", "Ag", "Ag", "Ag", "Ag", "Ag", "Ag", "Ag", "Ag", "Ag", "Ag", "Ag", "Ag", "Ag", "Ag", "Ag", "Ag", "Ag", "Ag", "Ag", "Ag", "Ag", "Ag", "Ag", "Ag", "Ag", "Ag", "Ag", "Ag", "Ag", "Ag", "Ag", "Ag", "Ag", "Ag", "Ag", "Ag", "Ag", "Ag", "Ag"], "positions_angstrom": [[-4.79, 7.588, 5.5], [-4.79, 3.115, 5.5], [-4.79, -5.831, 5.5], [-4.79, -1.358, 5.5], [-7.529, -0.879, 5.5], [-7.529, -5.352, 5.5], [-7.529, 3.594, 5.5], [-2.052, -0.879, 5.5], [-3.577, 4.368, 6.265], [-3.577, -0.105, 6.265], [-9.053, -0.105, 6.265], [-3.577, -4.578, 6.265], [-6.315, -2.132, 6.265], [-6.315, -6.605, 6.265], [-6.315, 2.341, 6.265], [-6.315, 6.814, 6.265], [-7.952, -3.113, 7.021], [-2.476, 1.36, 7.021], [-7.952, 1.36, 7.021], [-2.476, -3.113, 7.021], [-5.214, 5.349, 7.021], [-5.214, 0.876, 7.021], [-5.214, -8.07, 7.021], [-5.214, -3.597, 7.021], [-6.599, -1.388, 8.056], [-6.599, -5.862, 8.056], [-6.599, 3.085, 8.056], [-1.123, -1.388, 8.056], [-9.337, -0.848, 8.056], [-3.861, 3.625, 8.056], [-3.861, -5.322, 8.056], [-3.861, -0.848, 8.056], [-5.468, 4.494, 8.81], [-5.468, 0.021, 8.81], [-5.468, -8.925, 8.81], [-5.468, -4.452, 8.81], [-8.206, -2.258, 8.81], [-2.73, 2.215, 8.81], [-8.206, 2.215, 8.81], [-2.73, -2.258, 8.81], [-4.339, 5.854, 9.618], [-4.339, 1.381, 9.618], [-9.815, 1.381, 9.618], [-4.339, -3.092, 9.618], [-7.077, -3.618, 9.618], [-1.601, 0.856, 9.618], [-7.077, 0.856, 9.618], [-7.077, 5.329, 9.618], [-8.415, -1.384, 10.615], [-2.94, 3.09, 10.614], [-8.418, 3.084, 10.612], [-2.943, -1.381, 10.608], [-5.677, -0.845, 10.614], [-5.677, -5.324, 10.614], [-5.679, 3.621, 10.614], [-5.679, 8.089, 10.611], [-7.287, -4.479, 11.423], [-1.814, -0.005, 11.411], [-7.285, -0.004, 11.423], [-7.296, 4.467, 11.413], [-4.549, 6.717, 11.421], [-4.552, 2.246, 11.42], [-4.556, -6.709, 11.416], [-4.552, -2.226, 11.41], [-6.176, -3.061, 12.158], [-6.175, -7.552, 12.143], [-6.164, 1.396, 12.17], [-6.161, 5.858, 12.169], [-3.422, 5.323, 12.174], [-3.421, 0.857, 12.171], [-8.91, 0.832, 12.167], [-3.439, -3.631, 12.136], [-4.778, 7.551, 13.23], [-4.791, 3.102, 13.22], [-4.794, -5.872, 13.218], [-4.781, -1.378, 13.212], [-7.506, -0.837, 13.231], [-7.522, -5.323, 13.232], [-7.545, 3.616, 13.212], [-2.052, -0.853, 13.203], [-3.683, 4.515, 14.016], [-3.664, 0.019, 14.025], [-9.143, 0.034, 14.022], [-3.692, -4.466, 14.012], [-6.396, -2.251, 14.03], [-6.422, -6.742, 14.016], [-6.411, 2.231, 14.032], [-6.428, 6.683, 14.003], [-7.999, -3.064, 14.821], [-2.518, 1.395, 14.843], [-8.008, 1.426, 14.784], [-2.536, -3.096, 14.731], [-5.282, 5.306, 14.84], [-5.22, 0.896, 14.837], [-5.281, -8.129, 14.755], [-5.284, -3.67, 14.737], [-11.281, 5.361, 16.862], [-9.195, 3.288, 16.524], [-7.113, 1.229, 16.846], [-10.565, 8.041, 16.416], [-12.096, 2.698, 16.718], [-10.102, 0.537, 16.842], [-13.503, 7.557, 16.448], [-13.103, -0.249, 16.534], [-10.914, -2.135, 16.674], [-14.162, 4.653, 16.768], [-8.398, 6.046, 16.862], [-11.8, -5.064, 16.424], [-15.109, 2.051, 16.651], [-11.832, 7.116, 18.934], [-9.67, 4.981, 19.08], [-7.577, 2.967, 18.974], [-10.908, 9.82, 18.999], [-12.627, 4.313, 19.082], [-10.506, 2.252, 19.03], [-8.438, 0.166, 19.036], [-13.48, 1.557, 18.972], [-11.454, -0.526, 19.008], [-9.26, -2.548, 18.976], [-14.374, -1.172, 18.968], [-12.169, -3.282, 19.013], [-15.606, 3.636, 18.961], [-12.258, 8.73, 21.344], [-10.152, 6.665, 21.344], [-8.046, 4.601, 21.344], [-5.939, 2.536, 21.344], [-13.101, 5.977, 21.344], [-10.994, 3.913, 21.344], [-8.888, 1.848, 21.344], [-13.943, 3.224, 21.344], [-11.837, 1.16, 21.344], [-9.731, -0.904, 21.344], [-14.786, 0.472, 21.344], [-12.679, -1.593, 21.344], [-10.573, -3.657, 21.344], [-11.416, 5.518, 23.697], [-9.309, 3.454, 23.697], [-7.203, 1.389, 23.697], [-10.573, 8.271, 23.697], [-12.258, 2.766, 23.697], [-10.152, 0.701, 23.697], [-13.522, 7.583, 23.697], [-13.1, 0.013, 23.697], [-10.994, -2.052, 23.697], [-14.364, 4.83, 23.697], [-8.467, 6.207, 23.697], [-11.837, -4.804, 23.697], [-15.207, 2.078, 23.697]]}, "structure_relaxed_by_DFT": {"cell_angstrom": [[-5.476, 8.946, 0.0], [-5.476, -8.946, 0.0], [0.0, 0.0, 29.197]], "elements": ["O", "O", "O", "O", "O", "O", "O", "O", "Ir", "Ir", "Ir", "Ir", "Ir", "Ir", "Ir", "Ir", "O", "O", "O", "O", "O", "O", "O", "O", "O", "O", "O", "O", "O", "O", "O", "O", "Ir", "Ir", "Ir", "Ir", "Ir", "Ir", "Ir", "Ir", "O", "O", "O", "O", "O", "O", "O", "O", "O", "O", "O", "O", "O", "O", "O", "O", "Ir", "Ir", "Ir", "Ir", "Ir", "Ir", "Ir", "Ir", "O", "O", "O", "O", "O", "O", "O", "O", "O", "O", "O", "O", "O", "O", "O", "O", "Ir", "Ir", "Ir", "Ir", "Ir", "Ir", "Ir", "Ir", "O", "O", "O", "O", "O", "O", "O", "O", "Ag", "Ag", "Ag", "Ag", "Ag", "Ag", "Ag", "Ag", "Ag", "Ag", "Ag", "Ag", "Ag", "Ag", "Ag", "Ag", "Ag", "Ag", "Ag", "Ag", "Ag", "Ag", "Ag", "Ag", "Ag", "Ag", "Ag", "Ag", "Ag", "Ag", "Ag", "Ag", "Ag", "Ag", "Ag", "Ag", "Ag", "Ag", "Ag", "Ag", "Ag", "Ag", "Ag", "Ag", "Ag", "Ag", "Ag", "Ag", "Ag", "Ag", "Ag", "Ag"], "positions_angstrom": [[-4.79, 7.588, 5.5], [-4.79, 3.115, 5.5], [-4.79, -5.831, 5.5], [-4.79, -1.358, 5.5], [-7.529, -0.879, 5.5], [-7.529, -5.352, 5.5], [-7.529, 3.594, 5.5], [-2.052, -0.879, 5.5], [-3.577, 4.368, 6.265], [-3.577, -0.105, 6.265], [-9.053, -0.105, 6.265], [-3.577, -4.578, 6.265], [-6.315, -2.132, 6.265], [-6.315, -6.605, 6.265], [-6.315, 2.341, 6.265], [-6.315, 6.814, 6.265], [-7.952, -3.113, 7.021], [-2.476, 1.36, 7.021], [-7.952, 1.36, 7.021], [-2.476, -3.113, 7.021], [-5.214, 5.349, 7.021], [-5.214, 0.876, 7.021], [-5.214, -8.07, 7.021], [-5.214, -3.597, 7.021], [-6.599, -1.388, 8.056], [-6.599, -5.862, 8.056], [-6.599, 3.085, 8.056], [-1.123, -1.388, 8.056], [-9.337, -0.848, 8.056], [-3.861, 3.625, 8.056], [-3.861, -5.322, 8.056], [-3.861, -0.848, 8.056], [-5.468, 4.494, 8.81], [-5.468, 0.021, 8.81], [-5.468, -8.925, 8.81], [-5.468, -4.452, 8.81], [-8.206, -2.258, 8.81], [-2.73, 2.215, 8.81], [-8.206, 2.215, 8.81], [-2.73, -2.258, 8.81], [-4.339, 5.854, 9.618], [-4.339, 1.381, 9.618], [-9.815, 1.381, 9.618], [-4.339, -3.092, 9.618], [-7.077, -3.618, 9.618], [-1.601, 0.856, 9.618], [-7.077, 0.856, 9.618], [-7.077, 5.329, 9.618], [-8.403, -1.399, 10.609], [-2.93, 3.072, 10.609], [-8.405, 3.07, 10.606], [-2.93, -1.401, 10.605], [-5.665, -0.831, 10.608], [-5.67, -5.31, 10.609], [-5.666, 3.633, 10.61], [-5.669, 8.105, 10.603], [-7.291, -4.48, 11.411], [-1.813, -0.009, 11.402], [-7.285, -0.006, 11.411], [-7.291, 4.461, 11.403], [-4.547, 6.717, 11.409], [-4.55, 2.244, 11.416], [-4.552, -6.706, 11.404], [-4.552, -2.227, 11.401], [-6.2, -3.047, 12.143], [-6.189, -7.538, 12.135], [-6.178, 1.406, 12.164], [-6.176, 5.873, 12.151], [-3.452, 5.298, 12.152], [-3.436, 0.834, 12.158], [-8.928, 0.814, 12.145], [-3.462, -3.662, 12.124], [-4.758, 7.543, 13.211], [-4.758, 3.078, 13.223], [-4.772, -5.874, 13.198], [-4.765, -1.386, 13.191], [-7.495, -0.836, 13.215], [-7.506, -5.318, 13.215], [-7.511, 3.619, 13.198], [-2.022, -0.844, 13.191], [-3.648, 4.504, 13.998], [-3.637, 0.018, 13.989], [-9.12, 0.032, 13.986], [-3.652, -4.457, 13.978], [-6.37, -2.261, 13.992], [-6.388, -6.743, 13.983], [-6.381, 2.215, 14.009], [-6.396, 6.68, 13.965], [-7.969, -3.076, 14.76], [-2.475, 1.366, 14.79], [-7.986, 1.408, 14.72], [-2.499, -3.095, 14.675], [-5.251, 5.323, 14.785], [-5.2, 0.862, 14.78], [-5.234, -8.103, 14.695], [-5.244, -3.644, 14.687], [-11.289, 5.38, 16.808], [-9.221, 3.314, 16.535], [-7.151, 1.237, 16.79], [-10.557, 8.086, 16.464], [-12.115, 2.689, 16.698], [-10.093, 0.534, 16.786], [-13.487, 7.52, 16.461], [-13.079, -0.182, 16.572], [-10.892, -2.148, 16.648], [-14.175, 4.647, 16.74], [-8.37, 6.084, 16.797], [-11.799, -5.042, 16.403], [-15.135, 2.047, 16.619], [-11.827, 7.105, 18.892], [-9.655, 4.979, 18.99], [-7.574, 2.968, 18.911], [-10.924, 9.817, 18.924], [-12.624, 4.313, 19.007], [-10.508, 2.252, 18.954], [-8.437, 0.154, 18.968], [-13.493, 1.557, 18.913], [-11.452, -0.52, 18.94], [-9.26, -2.563, 18.918], [-14.375, -1.168, 18.911], [-12.165, -3.283, 18.941], [-15.617, 3.628, 18.906], [-12.252, 8.725, 21.231], [-10.146, 6.661, 21.231], [-8.04, 4.596, 21.231], [-5.933, 2.532, 21.231], [-13.094, 5.973, 21.231], [-10.988, 3.908, 21.231], [-8.882, 1.844, 21.231], [-13.937, 3.22, 21.231], [-11.831, 1.155, 21.231], [-9.724, -0.909, 21.231], [-14.78, 0.467, 21.231], [-12.673, -1.597, 21.231], [-10.567, -3.662, 21.231], [-11.409, 5.514, 23.584], [-9.303, 3.449, 23.584], [-7.197, 1.385, 23.584], [-10.567, 8.266, 23.584], [-12.252, 2.761, 23.584], [-10.146, 0.697, 23.584], [-13.516, 7.578, 23.584], [-13.094, 0.008, 23.584], [-10.988, -2.056, 23.584], [-14.358, 4.826, 23.584], [-8.461, 6.202, 23.584], [-11.831, -4.809, 23.584], [-15.201, 2.073, 23.584]]}, "run_times": ["search of a film's placings with PET-MAD (148 atoms): 94 s on 16 vCPUs (AMD EPYC).", "r²SCAN+rVV10 relaxation of a slab, 5 runs (52 to 148 atoms): 89 to 444 s each on 16 vCPUs (AMD EPYC, Intel Xeon)."]}